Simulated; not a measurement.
{"formula": "LaY3S4", "space_group": "Cmmm", "property": "optical response and colour of a metal", "method": {"name": "r²SCAN", "program": "dft", "known_error": "In our tests on 21 metals, its reflectance near 633 nm missed the measured one by 4 percentage points in the median, but by 19 to 28 in copper, TiN and AuAl₂, and in an earlier test by 38 in VN."}, "notes": ["The spectrum is that of independent particles, without local fields or spin–orbit coupling. The free electrons' damping isn't calculated, but taken as 0.1 eV. The transitions between bands are smeared by 0.1 eV, and their lifetimes, which would smooth peaks and dips, are left out.", "A reflectance is a flat surface's at normal incidence, and the colour is that of its mirror reflection in daylight. They and ε are means over polarisations. The film is free-standing and has that mean ε, and the sunlight is AM1.5G. The sphere is far smaller than the wavelength, and a value for a range is a mean over photon energy.", "r²SCAN misplaces the f levels of La, so the transitions from or to them are unreliable.", "The lowest plasmon is taken as the first energy at which ε₁ rises through zero with an ε₂ under 2, or under 5 if that zero is sharp. The strongest peak of energy loss can lie far higher."], "values": {"unscreened_plasma_energy_of_free_electrons_eV": 6.01, "least_unscreened_plasma_energy_over_polarisations_eV": 5.89, "polarisation_of_plasmon_and_onset": "none, as they are those of the mean ε", "lowest_plasmon_eV": 3.02, "interband_onset_eV": null, "width_of_clear_window_above_plasmon_eV": 0.0, "reflectance_percent": {"450 nm": 36, "550 nm": 61, "633 nm": 77, "650 nm": 80}, "permittivity_at_633_nm": {"ε1": -5.8, "ε2": 2.3}, "interband_ε2": {"0.5 eV": 13, "0.75 eV": 4.5, "1 eV": 2.4, "1.25 eV": 1.9, "1.5 eV": 1.5, "2 eV": 1.8, "3 eV": 1.3, "5 eV": 3.4}, "plasmonic_quality_−ε1/ε2_at_633_nm": 2.6, "colour_CIELAB": {"L*": 83, "a*": 3, "b*": 28, "C*": 28}, "sunlight_absorbed_by_an_opaque_piece_percent": 26, "daylight_through_a_10_nm_film_percent": 74, "width_of_hyperbolic_range_eV": 0.0, "absorption_of_a_small_sphere_in_water_um2_per_um3": {"400 to 700 nm": 63, "700 to 1350 nm": 3.5}, "mean_interband_ε2_from_800_to_2500_nm": 3.6}, "structure": {"cell": {"a": 7.982, "b": 11.243, "c": 3.957}, "sites": [["La", "2a", 0, 0, 0], ["Y", "2b", 0.5, 0, 0], ["Y", "4f", 0.25, 0.25, 0.5], ["S", "4h", 0.2637, 0, 0.5], ["S", "4i", 0, 0.2567, 0]], "relaxed_in": "r²SCAN", "starting_structure": "a calculated one from the Alexandria database"}, "ground_state": {"method": "r²SCAN", "program": "dft", "energy_above_hull_meV_per_atom": 14, "magnetic_order": "none"}, "notes_on_the_results": {"notes": ["The free electrons' plasma energy is 6.01 eV (6.1 along a, 6.0 along b and 5.9 along c). With the transitions between bands, the lowest plasmon lies at 3.02 eV, where the mean ε₁ rises through zero and ε₂, with the free electrons' part, is 1.4. By axis, the lowest plasmons are: 2.99 eV along a, 3.02 eV along b and 3.04 eV along c.", "Up to 8 eV, the mean ε₂ of the transitions between bands has local peaks of 2.0 at 2.4 eV and 7.6 at 7.0 eV. It is already over 1 at 0.3 eV, the lowest energy that is looked at, so no onset is given. But it falls under 1 higher up. Counting only energies below 5 eV, it stays there longest from 3.31 eV, and that stretch ends at 4.25 eV. It is over 1 at the plasmon, so no clear window, in which it would stay under 1, opens there.", "At 633 nm, depending on the polarisation, it reflects 80% along a, 76% along b and 76% along c, a contrast of 4 points.", "Between 0.5 and 5 eV, a small sphere of it in water absorbs with its most prominent peak at 2.24 eV, where its cross-section for each volume is 104 μm² per μm³ and ε is −3.3 + 2.0i. The sphere's plasmon needs ε₁ near −3.5 and a small ε₂."]}, "run_times": {"this_property": ["r²SCAN single point with independent-particle optics (8 atoms, 336 k-points, 168-point k-mesh for the optics, 114 bands, k·p interpolation between the k-points): 1.7 min on 4 vCPUs (AMD EPYC)."]}}